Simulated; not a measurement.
{"formula": "Sr2In3Ga5", "space_group": "P-4m2", "property": "relaxed structure and formation energy", "method": {"name": "r²SCAN", "program": "dft", "known_error": "On alloys and other crystals with few anions or none in our tests, it missed measured formation enthalpies by 0.05 eV per atom and volumes by 1.5% on average. Its competing phases and elements may have used any of our builds. Put on one zero, their energies agreed within 0.13 meV per atom in nine of ten, but about one magnetic run in fifty ended in another state."}, "notes": ["A learned potential took the relaxation's first steps, and DFT finished it. No distortion of lower symmetry was looked for, except any that an order of spins or orbitals brings, so the crystal may be unstable against one.", "The hull is built from a list of measured and predicted phases of these elements, in the same method. Most of those were relaxed by a learned potential and then loosely by DFT, which in a few left the potential's cell as it was.", "The states at the Fermi level are averaged over about 0.1 eV.", "A label such as In1 counts that element's sites, in the structure's order.", "The formation energy is relative to fcc Sr (ferromagnetic in r²SCAN, unlike the real metal; the moments lower that metal by about 8 meV per Sr atom), tetragonal In and α-Ga.", "Our list of phases has no other structure of this formula, so none was compared."], "structure": {"cell": {"a": 4.633, "c": 11.249}, "sites": [["Sr", "2g", 0, 0.5, 0.2729], ["In", "1a", 0, 0, 0], ["In", "2g", 0, 0.5, 0.8508], ["Ga", "1b", 0.5, 0.5, 0], ["Ga", "1c", 0.5, 0.5, 0.5], ["Ga", "1d", 0, 0, 0.5], ["Ga", "2g", 0, 0.5, 0.6141]], "relaxed_in": "r²SCAN", "before_relaxation": {"source": "a calculated one from the Alexandria database", "space_group": "P-4m2", "cell": {"a": 4.72, "c": 11.272}, "sites": [["Sr", "2g", 0, 0.5, 0.2705], ["In", "1a", 0, 0, 0], ["In", "2g", 0, 0.5, 0.8515], ["Ga", "1b", 0.5, 0.5, 0], ["Ga", "1c", 0.5, 0.5, 0.5], ["Ga", "1d", 0, 0, 0.5], ["Ga", "2g", 0, 0.5, 0.6117]]}}, "values": {"formation_energy_eV_per_atom": -0.414, "energy_above_hull_meV_per_atom": 38, "cohesive_energy_eV_per_atom": 2.91, "band_gap_eV": 0.0, "states_at_fermi_level_per_eV_per_atom": 0.22, "unenhanced_sommerfeld_coefficient_mJ_per_K2_per_mol_of_atoms": 0.51, "density_g_per_cm3": 5.97, "volume_Å3_per_atom": 24.15, "magnetic_order": "none", "dimensions_of_bonding": 3, "is_polar": false, "nearest_neighbours_Å": {"Ga–Ga": 2.65, "In–Ga": 2.66, "In–In": 2.86, "Sr–Ga": 3.45}, "neighbours": {"Sr": "11 Ga at 3.45 to 3.85 Å and 6 In (4 at 3.56 and 2 at 3.85 Å)", "In1": "4 In at 2.86 Å, 4 Ga at 3.28 Å and 4 Sr at 3.85 Å [distorted cuboctahedron]", "In2": "3 Ga (1 at 2.66 and 2 at 2.86 Å), 2 In at 2.86 Å and 4 Sr at 3.56 Å", "Ga1": "8 In (4 at 2.86 and 4 at 3.28 Å) and 4 Sr at 3.85 Å [distorted cuboctahedron]", "Ga2 and Ga3": "4 Ga at 2.65 Å and 4 Sr at 3.45 Å [4 more Ga at 3.28 Å]", "Ga4": "4 Ga at 2.65 Å, 1 In at 2.66 Å and 4 Sr at 3.51 Å"}, "lowest_mixture_of_other_formulas": [{"formula": "SrGa4", "space_group": "I4/mmm", "share_of_atoms": 0.625, "formation_energy_eV_per_atom": -0.479, "structure_is_from": "the Materials Project"}, {"formula": "SrIn4", "space_group": "I4/mmm", "share_of_atoms": 0.375, "formation_energy_eV_per_atom": -0.407, "structure_is_from": "the Materials Project"}], "energy_above_that_mixture_meV_per_atom": 38}, "notes_on_the_results": {"notes": ["No moments survive from a start with parallel spins.", "It has no gap, as the valence and conduction bands overlap, by at least 0.60 eV."]}, "run_times": {"relaxation_and_ground_state": ["The learned potential PET-MAD, first guess at the structure, which DFT may not use (10 atoms): 12 s on 4 vCPUs (Intel Xeon).", "r²SCAN single point, 4 runs (10 atoms): from 11 s (128 k-points, light settings) to 25 s (384 k-points) on 4 vCPUs (AMD EPYC), summing to 73 s.", "r²SCAN relaxation, 2 runs (10 atoms): 11 s (192 k-points, 5 steps) and 11 s (384 k-points, 4 steps) on 16 vCPUs (AMD EPYC).", "r²SCAN single point with band energies, 2 runs (10 atoms, 196 k-points): 15 s (bands at 101 k-points) and 19 s (bands at 288 k-points) on 16 vCPUs (AMD EPYC).", "r²SCAN single point with band energies, 2 runs (10 atoms, 196 k-points): 28 s (bands at 33 k-points) and 30 s (bands at 47 k-points) on 4 vCPUs (AMD EPYC).", "Together these used 24 vCPU-minutes."]}}